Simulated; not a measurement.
{"formula": "Pt2Zn4GaAl", "space_group": "P-6m2", "property": "relaxed structure and formation energy", "method": {"name": "r²SCAN", "program": "dft", "known_error": "On alloys and other crystals with few anions or none in our tests, it missed measured formation enthalpies by 0.05 eV per atom and volumes by 1.5% on average. Its competing phases and elements may have used any of our builds. Put on one zero, their energies agreed within 0.13 meV per atom in nine of ten, but about one magnetic run in fifty ended in another state."}, "notes": ["A learned potential took the relaxation's first steps, and DFT finished it. No distortion of lower symmetry was looked for, except any that an order of spins or orbitals brings, so the crystal may be unstable against one.", "The values with spin–orbit coupling rest on a further run, with no atom moved. All the others leave it out.", "The hull is built from a list of measured and predicted phases of these elements, in the same method. Most of those were relaxed by a learned potential and then loosely by DFT, which in a few left the potential's cell as it was.", "In our tests the cohesive energies of 22 transition metals missed by 0.4 eV per atom on average, and a compound carries its elements' errors in proportion.", "The states at the Fermi level are averaged over about 0.1 eV.", "A label such as Pt1 counts that element's sites, in the structure's order.", "The formation energy is relative to fcc Pt, hcp Zn, α-Ga and fcc Al.", "Our list of phases has no other structure of this formula, so none was compared."], "values": {"formation_energy_eV_per_atom": -0.523, "energy_above_hull_meV_per_atom": 21, "cohesive_energy_eV_per_atom": 3.48, "band_gap_eV": 0.0, "states_at_fermi_level_per_eV_per_atom": 0.21, "unenhanced_sommerfeld_coefficient_mJ_per_K2_per_mol_of_atoms": 0.49, "density_g_per_cm3": 10.0, "volume_Å3_per_atom": 15.54, "magnetic_order": "none", "formation_energy_with_spin_orbit_eV_per_atom": -0.513, "band_gap_with_spin_orbit_eV": 0.0, "states_at_fermi_level_with_spin_orbit_per_eV_per_atom": 0.2, "dimensions_of_bonding": 3, "is_polar": false, "nearest_neighbours_Å": {"Pt–Al": 2.44, "Pt–Ga": 2.44, "Pt–Zn": 2.6}, "neighbours": {"Pt1": "3 Ga at 2.44 Å and 8 Zn (2 at 2.63 and 6 at 2.82 Å)", "Pt2": "3 Al at 2.44 Å and 8 Zn (2 at 2.60 and 6 at 2.81 Å)", "Zn1": "4 Pt (1 at 2.63 and 3 at 2.81 Å), 4 Zn (3 at 2.73 and 1 at 2.77 Å) and 3 Al at 2.81 Å", "Zn2": "4 Pt (1 at 2.60 and 3 at 2.82 Å), 4 Zn (3 at 2.73 and 1 at 2.82 Å) and 3 Ga at 2.82 Å", "Ga": "3 Pt at 2.44 Å and 6 Zn at 2.82 Å", "Al": "3 Pt at 2.44 Å and 6 Zn at 2.81 Å"}, "lowest_mixture_of_other_formulas": [{"formula": "Pt2Zn11", "space_group": "I-43m", "share_of_atoms": 0.487, "formation_energy_eV_per_atom": -0.306, "structure_is_by_analogy": true}, {"formula": "Pt2Al3", "space_group": "P-3m1", "share_of_atoms": 0.208, "formation_energy_eV_per_atom": -1.083, "structure_is_from": "the Materials Project"}, {"formula": "PtGa2", "space_group": "Fm-3m", "share_of_atoms": 0.188, "formation_energy_eV_per_atom": -0.63, "structure_is_from": "the Materials Project"}, {"formula": "PtZn3", "space_group": "I4/mmm", "share_of_atoms": 0.117, "formation_energy_eV_per_atom": -0.441, "structure_is_from": "the Materials Project"}], "energy_above_that_mixture_meV_per_atom": 21}, "structure": {"cell": {"a": 4.231, "c": 8.018}, "sites": [["Pt", "1a", 0, 0, 0], ["Pt", "1d", "1/3", "2/3", 0.5], ["Zn", "2g", 0, 0, 0.3275], ["Zn", "2h", "1/3", "2/3", 0.1756], ["Ga", "1e", "2/3", "1/3", 0], ["Al", "1f", "2/3", "1/3", 0.5]], "relaxed_in": "r²SCAN", "before_relaxation": {"source": "a calculated one from the Open Quantum Materials Database", "space_group": "P-6m2", "cell": {"a": 4.269, "c": 8.108}, "sites": [["Pt", "1a", 0, 0, 0], ["Pt", "1d", "1/3", "2/3", 0.5], ["Zn", "2g", 0, 0, 0.3264], ["Zn", "2h", "1/3", "2/3", 0.1767], ["Ga", "1e", "2/3", "1/3", 0], ["Al", "1f", "2/3", "1/3", 0.5]]}}, "notes_on_the_results": {"notes": ["No lower state came from starting with parallel spins."]}, "run_times": {"relaxation_and_ground_state": ["The learned potential PET-MAD, first guess at the structure, which DFT may not use (8 atoms): 11 s on 4 vCPUs (Intel Xeon).", "r²SCAN single point, 5 runs (8 atoms): from 8 s (81 k-points, spin-polarised) to 16 s (864 k-points) on 4 vCPUs (AMD EPYC), summing to 57 s.", "r²SCAN relaxation (8 atoms, 405 k-points, 6 steps): 18 s on 4 vCPUs (AMD EPYC).", "r²SCAN single point with band energies (8 atoms, 405 k-points, bands at 158 k-points): 25 s on 4 vCPUs (AMD EPYC).", "r²SCAN single point with density of states (8 atoms, 196 k-points, 1,568-point k-mesh for the density of states): 15 s on 4 vCPUs (AMD EPYC).", "r²SCAN+SOC single point with density of states (8 atoms, 196 k-points, 1,568-point k-mesh for the density of states): 15 s on 16 vCPUs (AMD EPYC).", "Together these used 12 vCPU-minutes."]}}